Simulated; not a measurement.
{"formula": "ThV4O12", "space_group": "I4_1/acd", "property": "Bader charges", "method": {"name": "r²SCAN, with Bader's analysis of the density", "program": "our DFT code", "known_error": "In our tests on over 100 crystals, our DFT code's and VASP's mean charges of an element differed by 0.01 e in the median, and by about 0.3 e at most, in perchlorates, where our DFT code's match a calculation with all the electrons."}, "notes": ["Sites are numbered by element in the order of the structure's list, and are given only where an element's atoms differ by 0.05 e or more.", "A Bader charge is not an oxidation state: in a salt it's usually smaller, and in an alloy it also counts how the atoms share the space.", "Our own script averages the atoms' charges, and gives any maximum of the density on a bond between two like atoms of a non-metal or metalloid to those atoms.", "The values leave out spin–orbit coupling.", "The remaining notes are on the crystal's structure and ground state.", "In our tests on thirteen oxides of pentavalent V, the gap in r²SCAN was from 13% narrower than the measured one to 30% wider, and more often wider."], "values": {"mean_charges_e": {"Th": 2.97, "V": 2.3, "O": -1.01}, "charges_of_unlike_sites_e": {"O1": -1.06, "O2": -1.06, "O3": -1.01, "O4": -0.98}, "mean_basin_volumes_Å3": {"Th": 17.1, "V": 7.9, "O": 18.3}}, "structure": {"origin_choice": 2, "cell": {"a": 8.612, "c": 29.056}, "sites": [["Th", "8b", 0, 0.25, 0.125], ["V", "32g", 0.1413, 0.108, 0.45], ["O", "16d", 0, 0.25, 0.2865], ["O", "16e", 0.3153, 0, 0.25], ["O", "32g", 0.0596, 0.0543, 0.0692], ["O", "32g", 0.0708, 0.0062, 0.6601]], "relaxed_in": "r²SCAN", "starting_structure": "a calculated one from the Materials Project"}, "ground_state": {"method": "r²SCAN", "program": "our DFT code", "energy_above_hull_meV_per_atom": 0, "magnetic_order": "none"}, "notes_on_the_results": {"notes": ["The remaining notes are on the crystal's structure and ground state.", "The crystal's relaxation began in space group I4_1/a with 68 atoms in the primitive cell, and ended within 0.03 Å of the higher symmetry of space group I4_1/acd."]}, "run_times": {"this_property": ["Our DFT code, r²SCAN single point with Bader charges (68 atoms, 36 k-points): 26 s on 16 vCPUs (AMD EPYC)."]}}